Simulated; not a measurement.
{"formula": "Zr4CuInN2", "space_group": "P-6m2", "property": "relaxed structure and formation energy", "method": {"name": "r²SCAN", "program": "dft", "known_error": "On compounds other than oxides and halides in our tests, it missed measured formation enthalpies by 0.06 eV per atom and volumes by 1.6% on average. Its competing phases and elements may have used any of our builds. Put on one zero, their energies agreed within 0.13 meV per atom in nine of ten, but about one magnetic run in fifty ended in another state."}, "notes": ["A learned potential took the relaxation's first steps, and DFT finished it. No distortion of lower symmetry was looked for, except any that an order of spins or orbitals brings, so the crystal may be unstable against one.", "The hull is built from a list of measured and predicted phases of these elements, in the same method. Most of those were relaxed by a learned potential and then loosely by DFT, which in a few left the potential's cell as it was.", "In our tests the cohesive energies of 22 transition metals missed by 0.4 eV per atom on average, and a compound carries its elements' errors in proportion.", "The states at the Fermi level are averaged over about 0.1 eV.", "A label such as Zr1 counts that element's sites, in the structure's order.", "Our list of phases has no other structure of this formula, so none was compared."], "structure": {"cell": {"a": 3.285, "c": 14.126}, "sites": [["Zr", "2g", 0, 0, 0.3245], ["Zr", "2h", "1/3", "2/3", 0.1468], ["Cu", "1a", 0, 0, 0], ["In", "1d", "1/3", "2/3", 0.5], ["N", "2i", "2/3", "1/3", 0.2357]], "relaxed_in": "r²SCAN", "before_relaxation": {"source": "a calculated one from the Open Quantum Materials Database", "space_group": "P-6m2", "cell": {"a": 3.293, "c": 14.175}, "sites": [["Zr", "2g", 0, 0, 0.325], ["Zr", "2h", "1/3", "2/3", 0.1471], ["Cu", "1a", 0, 0, 0], ["In", "1d", "1/3", "2/3", 0.5], ["N", "2i", "2/3", "1/3", 0.2364]]}}, "values": {"formation_energy_eV_per_atom": -1.066, "energy_above_hull_meV_per_atom": 105, "cohesive_energy_eV_per_atom": 5.89, "band_gap_eV": 0.0, "states_at_fermi_level_per_eV_per_atom": 0.54, "unenhanced_sommerfeld_coefficient_mJ_per_K2_per_mol_of_atoms": 1.28, "density_g_per_cm3": 7.19, "volume_Å3_per_atom": 16.5, "magnetic_order": "none", "dimensions_of_bonding": 3, "is_polar": false, "nearest_neighbours_Å": {"Zr–N": 2.27, "Zr–Cu": 2.81, "Zr–In": 3.12}, "neighbours": {"Zr1": "3 N at 2.27 Å, 3 In at 3.12 Å and 9 Zr (3 at 3.15 and 6 at 3.29 Å)", "Zr2": "3 N at 2.27 Å, 3 Cu at 2.81 Å and 9 Zr (3 at 3.15 and 6 at 3.29 Å)", "Cu": "6 Zr at 2.81 Å and 6 Cu at 3.29 Å [distorted anticuboctahedron]", "In": "6 Zr at 3.12 Å and 6 In at 3.29 Å [anticuboctahedron]", "N": "6 Zr at 2.27 Å [NZr₆ octahedron]"}, "lowest_mixture_of_other_formulas": [{"formula": "ZrN", "space_group": "P6_3/mmc", "share_of_atoms": 0.375, "formation_energy_eV_per_atom": -1.953, "structure_is_from": "our own calculations"}, {"formula": "Zr2Cu2In", "space_group": "P4_2/mnm", "share_of_atoms": 0.312, "formation_energy_eV_per_atom": -0.344, "structure_is_from": "OQMD"}, {"formula": "Zr3InN", "space_group": "Cmcm", "share_of_atoms": 0.312, "formation_energy_eV_per_atom": -1.06, "structure_is_by_analogy": true}], "energy_above_that_mixture_meV_per_atom": 105}, "notes_on_the_results": {"notes": ["Through its 3 N, each Zr shares edges with 3 Zr, and corners with 9 Zr (Zr–N–Zr 92 to 180°). That count leaves out Cu and In.", "The formation energy is relative to ω-Zr (lower in r²SCAN than its usual form), fcc Cu, tetragonal In and N₂ molecules.", "The ZrN in the mixture lies 16 meV per atom below a measured form, which is in space group Fm-3m (COD 1538058).", "No lower state came from starting with parallel spins. The first, coarse run had moments, which died in the relaxation."]}, "run_times": {"relaxation_and_ground_state": ["The learned potential PET-MAD, first guess at the structure, which DFT may not use (8 atoms): 13 s on 4 vCPUs (Intel Xeon).", "r²SCAN single point, 5 runs (8 atoms): from 18 s (98 k-points, spin-polarised) to 47 s (363 k-points, spin-polarised, light settings) on 4 vCPUs (Intel Xeon), summing to 2.5 min.", "r²SCAN relaxation, 3 runs (8 atoms, 5 steps): from 9 s (900 k-points) to 18 s (363 k-points, spin-polarised) on 16 vCPUs, summing to 39 s.", "r²SCAN single point with band energies (8 atoms, 432 k-points, bands at 150 k-points): 38 s on 4 vCPUs (Intel Xeon).", "Together these used 24 vCPU-minutes."]}}